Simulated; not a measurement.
{"formula": "CoPt8", "space_group": "I4/mmm", "property": "magnetic moments under pressure", "method": {"name": "r²SCAN, from cells of slightly less and more volume with the shape and atoms relaxed, at 0 K", "program": "dft", "known_error": "In our tests of r²SCAN on three strongly magnetic metals, the net moment's fall with pressure was within 12% of the measured one in two of them, but three times too small in YFe₂, and in 29 crystals whose d ln m/d ln V was 1 or more, another meta-GGA found no magnetic order in half, and typically differed by a factor of two in the rest."}, "notes": ["The values leave out spin–orbit coupling.", "The remaining notes are on the crystal's structure and ground state.", "r²SCAN can give a metal moments that are too large, or that the real one lacks, and can choose the wrong order."], "structure": {"cell": {"a": 8.303, "c": 3.902}, "sites": [["Co", "2a", 0, 0, 0], ["Pt", "8h", 0.3375, 0.3375, 0], ["Pt", "8i", 0.3289, 0, 0]], "relaxed_in": "r²SCAN", "starting_structure": "a calculated one from the Open Quantum Materials Database"}, "values": {"log_moment_slope_with_log_volume": 0.85, "hydrostatic_bulk_modulus_GPa": 259}, "ground_state": {"method": "r²SCAN", "program": "dft", "energy_above_hull_meV_per_atom": 0, "magnetic_order": "ferromagnetic"}, "notes_on_the_results": {"notes": ["With 2% less and more volume (steps of 0.02 in ln V), and the shape and atoms relaxed, in the same magnetic order, the pressure changes by +5.45 and −4.89 GPa, which is a bulk modulus of 259 GPa. Each 1% of volume changes a by 0.34% and c by 0.33%.", "The integral of the spin density's size, which is 0.55 μB per atom, changes by −1.61% when squeezed and by +1.79% when stretched, so d ln m/d ln V is 0.85. The net moment changes by −0.071 and +0.079 μB per formula unit."]}, "run_times": {"this_property": ["r²SCAN relaxation in a fixed cell, 7 runs (9 atoms, 648 k-points, spin-polarised): from 17 s (1 step) to 32 s (3 steps) on 16 vCPUs (AMD EPYC), summing to 2.5 min."]}}